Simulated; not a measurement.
{"material": "amorphous SiO₂/largely crystalline HfO₂ with an oxide layer of 75% Mo and 25% Ta", "family": "dipole layers between amorphous silica and largely crystalline hafnia", "design": {"dopant": "Ta", "codopant": "Mo", "share": 75}, "added_cations_1e14_per_cm2": {"Mo": 5.44, "Ta": 1.81}, "method": "Learned potentials made this structure. NEP89 quenched the two films, and PET-MAD relaxed them, and then, with every mass set to 25 u, melted the middle of the stack at 5000 K, held it at 3200 K for 4.5 ps, cooled it to 1400 K in 9 ps and then to 100 K, and relaxed it. r²SCAN at 500 eV (PAW, Γ point, dipole correction) then relaxed it for up to 12 steps, towards 0.12 eV/Å. Atoms tagged 0 stayed where the potentials put them, and those tagged 2 moved as one body. The undoped stacks' and crystalline oxides' values were calculated beforehand in the DFT code, with the same PAW files. A threshold shift is the vacuum step of a blank, which is the same stack with a layer of HfO₂, less this stack's.", "check_against_measurements": "This method missed its check: for six elements, differences between mean shifts were 0.32 V off, where 0.25 was allowed and predicting no change gives 0.44. That supports a large change's direction, and not its size. The other quantities are unchecked. No measured shift was compared for Mo.", "limits": "There is no silicon channel, gate metal or fixed charge, and the layer was put at the interface by hand. The potentials have no explicit long-range electrostatics. PET-MAD's energies favour large dipoles more than r²SCAN's do, so it probably exaggerates differences between layers. The slab's free faces can set its gap. The melt's height is fixed by an assumed volume for each oxide, which the added thickness mostly repeats.", "note": "This is one small glass. Its step scatters from glass to glass by 0.6 to 1.2 V, depending on the layer, so only the mean of many is a prediction. A state's shares are as the DFT code divides it among the atoms, and another division would give other shares.", "zero_of_the_shifts": "The blank only adds HfO₂ to HfO₂, which should shift nothing, yet its vacuum step lies 0.26 ± 0.05 V from that of the stack with no layer, for an unknown cause. So the zero of these shifts is unsure by about that much, and those from the blank were mostly more negative than the measured ones.", "threshold_shift_of_all_cells_V": {"mean": -0.42, "standard_error": 0.08, "cells": 127, "mean_from_the_stack_with_no_layer": -0.156}, "r2SCAN": {"vacuum_step_hafnia_less_silica_eV": -2.871, "slab_gap_eV": 1.763, "highest_filled_state_shares": {"O": 0.95, "Si": 0.05, "Hf": 0.0, "Mo": 0.0, "Ta": 0.0}, "lowest_empty_state_shares": {"O": 0.36, "Si": 0.0, "Hf": 0.05, "Mo": 0.55, "Ta": 0.04}, "threshold_shift_V": 1.046, "largest_force_left_eV_per_angstrom": 0.053, "dopants": {"Mo": {"effective_coordination_number": 3.86, "oxygen_bond_angstrom": 1.778, "share_of_its_oxygens_on_Si": 0.16, "share_of_its_oxygens_on_Hf": 0.4}, "Ta": {"effective_coordination_number": 4.71, "oxygen_bond_angstrom": 1.909, "share_of_its_oxygens_on_Si": 0.11, "share_of_its_oxygens_on_Hf": 0.56}}, "Si_O_Si_bridges": 46, "oxygens_on_one_Si": 5, "O_O_bonds": 0}, "structure_from_the_learned_potentials": {"cell_angstrom": [10.5, 10.5, 31.0], "elements": "O Si O O O O O O Si Si O O O Si O O O Si O O Si O O O Si Si O Si Si Si Si O O O O O O Si Si O Si O Si O O O O O Si Si O O O Si O O O Si O O Si O Si O O Si Si O O O O O Hf O O O Hf O O O O O O O O O Hf O Hf O O O O O O O Hf O O O O O Hf O Hf O O O Hf O Hf Hf Hf O O O Hf O Hf Hf O O O Hf Hf O Hf O Hf O O Hf O O O Hf O Hf Hf Hf O Hf O O Mo O O Mo Mo O Mo O O O O Ta Ta O O O O O O O O O O Mo O O O Mo O O O", "tags": "1100001100011111010100011011000110001000100101011100010010010101011010002121112222112222121221221112211112122222121211112112212221221111121221111111111111111111111111111111111", "positions_angstrom": [[0.173, 4.138, 12.181], [0.899, 1.027, 9.571], [7.84, 9.416, 5.927], [8.157, 5.403, 7.716], [1.144, 0.239, 6.173], [3.814, 4.537, 5.914], [6.361, 8.746, 10.539], [6.478, 0.85, 10.041], [5.002, 1.686, 6.449], [2.759, 5.348, 6.876], [5.724, 2.92, 5.703], [4.412, 2.624, 17.155], [4.106, 10.003, 10.061], [2.944, 9.558, 11.295], [8.079, 4.942, 12.417], [5.378, 4.279, 12.491], [7.448, 3.324, 9.224], [9.52, 5.144, 11.676], [1.737, 1.59, 8.295], [3.004, 0.029, 12.669], [8.158, 5.497, 6.088], [0.932, 2.723, 5.975], [3.029, 6.828, 6.295], [9.275, 5.001, 10.076], [0.135, 8.08, 11.727], [9.995, 9.21, 8.979], [9.823, 8.555, 10.417], [1.369, 3.152, 11.75], [6.322, 9.556, 6.493], [4.019, 7.942, 6.911], [8.679, 4.283, 8.766], [4.873, 5.51, 10.34], [1.7, 8.385, 11.709], [1.177, 5.092, 6.775], [6.14, 9.698, 8.11], [0.122, 8.522, 5.93], [2.606, 4.367, 20.377], [4.744, 5.787, 8.773], [5.435, 4.437, 6.158], [9.903, 0.354, 9.028], [6.566, 5.32, 12.906], [5.652, 0.36, 5.832], [0.051, 3.935, 6.553], [1.506, 2.168, 13.039], [9.838, 3.474, 7.948], [4.994, 2.938, 10.28], [8.956, 8.503, 7.966], [1.718, 10.476, 10.471], [2.058, 0.812, 13.666], [6.164, 2.295, 9.374], [4.578, 7.365, 8.347], [5.369, 8.294, 6.079], [9.338, 4.465, 5.599], [5.7, 8.238, 11.933], [8.583, 6.984, 5.688], [2.973, 9.179, 6.82], [0.74, 2.361, 10.489], [1.333, 9.26, 6.777], [5.412, 1.902, 7.994], [2.845, 3.874, 11.482], [9.041, 8.372, 6.344], [4.126, 8.438, 11.964], [1.845, 1.586, 6.676], [10.217, 6.56, 11.993], [5.596, 4.886, 7.72], [4.438, 4.14, 11.175], [5.693, 9.954, 9.66], [3.397, 1.702, 6.266], [0.87, 10.427, 14.396], [3.217, 5.222, 8.459], [0.969, 8.95, 8.334], [6.674, 5.241, 5.459], [6.514, 7.718, 25.115], [9.705, 8.795, 12.955], [10.47, 5.979, 25.488], [1.38, 6.894, 21.089], [8.088, 3.914, 20.892], [1.593, 10.418, 17.382], [2.412, 9.475, 25.535], [5.217, 9.467, 25.484], [2.731, 4.22, 23.711], [0.011, 4.231, 23.525], [2.904, 1.643, 19.303], [8.96, 2.396, 21.888], [2.413, 5.97, 25.529], [7.987, 0.721, 23.724], [6.513, 0.718, 25.111], [7.659, 9.472, 25.541], [2.949, 3.714, 18.505], [0.018, 0.722, 23.528], [9.429, 9.544, 21.934], [10.463, 2.483, 25.479], [2.737, 0.72, 23.72], [6.588, 5.277, 21.263], [5.268, 7.712, 23.526], [7.989, 7.725, 23.73], [5.077, 8.969, 18.367], [7.198, 7.415, 16.125], [4.708, 10.253, 16.718], [5.26, 4.217, 23.519], [2.407, 2.474, 25.53], [8.43, 10.485, 14.882], [5.363, 0.63, 21.438], [3.904, 9.545, 21.89], [9.99, 2.712, 18.311], [0.019, 7.736, 23.535], [0.054, 1.055, 19.399], [7.983, 4.226, 23.718], [3.851, 5.969, 24.002], [7.654, 2.472, 25.53], [9.101, 5.975, 24.014], [1.263, 4.224, 25.108], [10.418, 0.881, 21.492], [5.266, 0.714, 23.523], [4.72, 7.525, 17.116], [5.216, 5.963, 25.48], [3.137, 7.894, 21.023], [1.406, 10.0, 20.987], [0.86, 4.377, 21.456], [10.014, 7.706, 21.282], [5.212, 2.47, 25.477], [4.892, 3.874, 19.306], [3.107, 9.072, 19.213], [1.269, 7.725, 25.118], [1.264, 0.724, 25.113], [5.46, 0.52, 19.353], [3.852, 9.471, 24.007], [7.659, 5.968, 25.539], [9.097, 2.475, 24.005], [4.002, 6.135, 21.876], [10.469, 9.483, 25.499], [3.847, 2.471, 24.0], [10.182, 8.369, 19.315], [1.228, 3.225, 17.718], [7.106, 8.85, 18.387], [6.075, 2.358, 18.738], [1.105, 2.473, 21.71], [6.509, 4.219, 25.107], [6.43, 7.585, 21.483], [9.105, 9.475, 24.019], [2.738, 7.723, 23.723], [4.747, 4.208, 21.305], [4.097, 2.39, 21.938], [9.445, 5.748, 21.868], [8.252, 9.871, 13.218], [10.075, 4.021, 19.962], [9.859, 0.976, 16.671], [5.884, 6.32, 16.054], [2.495, 6.498, 16.007], [6.549, 9.559, 21.634], [8.318, 1.888, 15.804], [6.828, 1.654, 16.858], [5.571, 1.413, 14.562], [6.39, 2.532, 20.914], [8.657, 6.263, 18.14], [1.903, 0.148, 19.263], [0.414, 9.782, 16.129], [6.135, 5.096, 17.204], [1.386, 5.573, 15.164], [7.96, 3.052, 19.027], [8.107, 7.538, 20.438], [9.525, 8.673, 16.795], [6.466, 5.383, 14.517], [1.628, 8.173, 16.036], [5.045, 7.718, 20.068], [6.573, 9.155, 13.069], [8.073, 2.525, 14.274], [8.69, 7.933, 18.334], [2.763, 5.545, 17.544], [3.994, 6.325, 15.042], [2.91, 1.252, 15.035], [4.52, 1.292, 15.865], [6.234, 6.776, 12.309], [8.413, 0.641, 12.155], [9.012, 3.326, 16.599]]}, "structure_after_r2SCAN": {"cell_angstrom": [10.5, 10.5, 31.0], "elements": "O Si O O O O O O Si Si O O O Si O O O Si O O Si O O O Si Si O Si Si Si Si O O O O O O Si Si O Si O Si O O O O O Si Si O O O Si O O O Si O O Si O Si O O Si Si O O O O O Hf O O O Hf O O O O O O O O O Hf O Hf O O O O O O O Hf O O O O O Hf O Hf O O O Hf O Hf Hf Hf O O O Hf O Hf Hf O O O Hf Hf O Hf O Hf O O Hf O O O Hf O Hf Hf Hf O Hf O O Mo O O Mo Mo O Mo O O O O Ta Ta O O O O O O O O O O Mo O O O Mo O O O", "tags": "1100001100011111010100011011000110001000100101011100010010010101011010002121112222112222121221221112211112122222121211112112212221221111121221111111111111111111111111111111111", "positions_angstrom": [[0.256, 4.225, 12.137], [0.913, 1.032, 9.576], [7.84, 9.416, 5.927], [8.157, 5.403, 7.716], [1.144, 0.239, 6.173], [3.814, 4.537, 5.914], [6.446, 8.812, 10.591], [6.492, 0.865, 10.046], [5.002, 1.686, 6.449], [2.759, 5.348, 6.876], [5.724, 2.92, 5.703], [5.05, 3.051, 16.944], [4.145, 9.954, 9.999], [3.043, 9.627, 11.265], [8.153, 5.007, 12.339], [5.446, 4.375, 12.499], [7.448, 3.324, 9.224], [9.599, 5.22, 11.621], [1.737, 1.59, 8.295], [3.261, 0.275, 12.484], [8.158, 5.497, 6.088], [0.932, 2.723, 5.975], [3.029, 6.828, 6.295], [9.327, 5.032, 10.038], [0.237, 8.157, 11.737], [9.995, 9.21, 8.979], [9.884, 8.605, 10.446], [1.452, 3.242, 11.713], [6.322, 9.556, 6.493], [4.019, 7.942, 6.911], [8.679, 4.283, 8.766], [4.939, 5.555, 10.336], [1.812, 8.465, 11.747], [1.177, 5.092, 6.775], [6.14, 9.698, 8.11], [0.122, 8.522, 5.93], [3.499, 4.817, 20.288], [4.744, 5.787, 8.773], [5.435, 4.437, 6.158], [9.903, 0.354, 9.028], [6.672, 5.386, 12.884], [5.652, 0.36, 5.832], [0.051, 3.935, 6.553], [1.68, 2.346, 13.063], [9.838, 3.474, 7.948], [5.038, 2.966, 10.311], [8.956, 8.503, 7.966], [1.761, 10.491, 10.455], [2.443, 1.052, 13.573], [6.168, 2.301, 9.367], [4.578, 7.365, 8.347], [5.369, 8.294, 6.079], [9.338, 4.465, 5.599], [5.825, 8.354, 12.018], [8.583, 6.984, 5.688], [2.973, 9.179, 6.82], [0.806, 2.367, 10.52], [1.333, 9.26, 6.777], [5.412, 1.902, 7.994], [2.912, 3.976, 11.445], [9.041, 8.372, 6.344], [4.252, 8.574, 12.064], [1.845, 1.586, 6.676], [10.283, 6.638, 11.971], [5.596, 4.886, 7.72], [4.51, 4.201, 11.174], [5.741, 9.957, 9.658], [3.397, 1.702, 6.266], [1.352, 10.58, 14.342], [3.217, 5.222, 8.459], [0.969, 8.95, 8.334], [6.674, 5.241, 5.459], [7.481, 8.186, 24.991], [9.894, 8.915, 12.996], [11.437, 6.448, 25.364], [2.334, 7.361, 20.984], [9.006, 4.353, 20.722], [2.385, 10.789, 17.276], [3.379, 9.944, 25.411], [6.184, 9.935, 25.36], [3.698, 4.688, 23.587], [0.978, 4.699, 23.401], [3.774, 2.045, 19.19], [9.902, 2.872, 21.76], [3.38, 6.438, 25.405], [8.954, 1.189, 23.6], [7.48, 1.187, 24.987], [8.626, 9.94, 25.417], [3.77, 4.123, 18.409], [0.985, 1.191, 23.404], [10.36, 10.011, 21.819], [11.43, 2.951, 25.355], [3.704, 1.189, 23.596], [7.523, 5.74, 21.086], [6.235, 8.181, 23.402], [8.956, 8.194, 23.606], [5.956, 9.408, 18.185], [7.979, 7.528, 15.639], [5.395, 10.7, 16.604], [6.227, 4.685, 23.394], [3.374, 2.943, 25.406], [8.746, 10.749, 14.898], [6.301, 1.097, 21.289], [4.84, 10.019, 21.763], [10.84, 3.086, 18.124], [0.986, 8.205, 23.411], [0.934, 1.47, 19.283], [8.95, 4.695, 23.594], [4.818, 6.438, 23.878], [8.621, 2.94, 25.406], [10.068, 6.444, 23.89], [2.23, 4.692, 24.984], [11.344, 1.334, 21.364], [6.233, 1.182, 23.399], [5.683, 7.895, 17.041], [6.183, 6.431, 25.356], [4.066, 8.376, 20.886], [2.3, 10.398, 20.859], [1.749, 4.8, 21.314], [10.983, 8.18, 21.171], [6.179, 2.939, 25.353], [5.721, 4.27, 19.161], [4.006, 9.494, 19.076], [2.236, 8.194, 24.994], [2.231, 1.192, 24.989], [6.387, 0.995, 19.213], [4.82, 9.939, 23.883], [8.626, 6.436, 25.415], [10.064, 2.944, 23.881], [4.986, 6.62, 21.743], [11.436, 9.952, 25.375], [4.814, 2.939, 23.876], [11.123, 8.726, 19.184], [2.09, 3.568, 17.561], [7.977, 9.224, 18.223], [6.961, 2.833, 18.553], [2.037, 2.909, 21.592], [7.476, 4.688, 24.982], [7.315, 8.051, 21.376], [10.072, 9.944, 23.895], [3.704, 8.191, 23.599], [5.676, 4.666, 21.154], [5.048, 2.853, 21.814], [10.407, 6.215, 21.727], [8.443, 9.985, 13.305], [10.981, 4.426, 19.797], [10.552, 1.217, 16.6], [6.623, 6.556, 15.951], [3.185, 6.826, 15.934], [7.473, 10.027, 21.525], [9.074, 2.192, 15.655], [7.586, 2.14, 16.71], [6.121, 1.881, 14.453], [7.313, 3.026, 20.77], [9.429, 6.62, 18.1], [2.777, 0.55, 19.122], [1.126, 10.063, 16.119], [7.027, 5.416, 17.16], [2.102, 5.854, 15.107], [8.852, 3.471, 18.862], [9.032, 8.035, 20.355], [10.24, 8.928, 16.706], [6.741, 5.35, 14.506], [2.356, 8.487, 16.037], [5.976, 8.222, 19.94], [6.756, 9.26, 13.143], [8.835, 2.748, 14.101], [9.534, 8.282, 18.331], [3.551, 5.953, 17.494], [4.683, 6.784, 14.999], [3.424, 1.526, 14.848], [5.031, 1.693, 15.706], [6.324, 6.877, 12.396], [8.557, 0.699, 12.177], [9.896, 3.617, 16.375]]}, "run_times": ["melt and quench of 2 cells with the learned potential PET-MAD, 64 runs (175 atoms): 2,414 to 6,155 s each on 4 vCPUs (AMD EPYC, Intel Xeon).", "r²SCAN relaxation, 128 runs (175 atoms): 132 to 1,248 s each on 16 vCPUs (AMD EPYC, Intel Xeon).", "HSE06 single point, 4 runs (175 atoms): 655 to 1,782 s each on 16 vCPUs (AMD EPYC, Intel Xeon)."]}